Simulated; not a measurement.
{"formula": "Rb2Se2O7", "space_group": "C2/c", "property": "infrared spectrum", "method": {"name": "r²SCAN, from the harmonic vibrations at Γ and the Born charges", "program": "dft", "known_error": "In our tests of r²SCAN on 200 measured infrared and Raman lines of 41 crystals, half of the frequencies were within 1.6% and nine in ten within 7%, soft ones worst, but no intensity was compared with a measurement."}, "notes": ["By symmetry, the optical modes are 16Ag + 17Bg, seen in Raman spectra alone; and 15Au + 15Bu, seen in infrared spectra alone.", "Only a few kinds of bond are examined in naming a mode's motion, so it may also stretch others.", "The lines are at their harmonic, transverse frequencies. Stability away from Γ wasn't calculated. Intensities are areas, averaged over directions and for a mole of the formula as it's written. A relative one has the largest as 100, and is null where symmetry forbids the line. Brackets give the direction of the field that is absorbed. Only the main shares of the kinetic energy are given.", "The remaining notes are on the crystal's structure and ground state.", "The gap in r²SCAN is typically 20 to 30% too narrow, by our tests."], "caution": "Some of these results are doubtful; see the notes after them.", "values": {"infrared_active_lines": 30, "strongest_line_cm-1": 931, "its_intensity_km_per_mol": 734, "total_intensity_km_per_mol": 3314, "highest_polar_longitudinal_frequency_cm-1": 986, "lines": [{"frequency_cm-1": 20, "symmetry": "Bg", "relative_intensity": null, "raman_active": true, "kinetic_energy": "Rb 39%, O 34%, Se 27%"}, {"frequency_cm-1": 38, "symmetry": "Bg", "relative_intensity": null, "raman_active": true, "kinetic_energy": "Se 43%, O 30%, Rb 27%", "motion": "shifts Se₂O₇ groups"}, {"frequency_cm-1": 45, "symmetry": "Bu (⊥ b)", "relative_intensity": 0, "raman_active": false, "kinetic_energy": "Rb 51%, O 26%, Se 23%"}, {"frequency_cm-1": 49, "symmetry": "Au (∥ b)", "relative_intensity": 0, "raman_active": false, "kinetic_energy": "O 61%, Rb 34%"}, {"frequency_cm-1": 51, "symmetry": "Ag", "relative_intensity": null, "raman_active": true, "kinetic_energy": "Rb 56%, Se 25%, O 19%"}, {"frequency_cm-1": 60, "symmetry": "Ag", "relative_intensity": null, "raman_active": true, "kinetic_energy": "O 47%, Rb 33%, Se 19%"}, {"frequency_cm-1": 64, "symmetry": "Ag", "relative_intensity": null, "raman_active": true, "kinetic_energy": "Rb 48%, O 38%"}, {"frequency_cm-1": 64, "symmetry": "Bg", "relative_intensity": null, "raman_active": true, "kinetic_energy": "O 45%, Se 41%"}, {"frequency_cm-1": 67, "symmetry": "Au (∥ b)", "relative_intensity": 2, "raman_active": false, "kinetic_energy": "Rb 54%, Se 24%, O 23%"}, {"frequency_cm-1": 69, "symmetry": "Bg", "relative_intensity": null, "raman_active": true, "kinetic_energy": "Rb 64%, O 23%"}, {"frequency_cm-1": 72, "symmetry": "Bu (⊥ b)", "relative_intensity": 5, "raman_active": false, "kinetic_energy": "O 60%, Rb 30%"}, {"frequency_cm-1": 77, "symmetry": "Ag", "relative_intensity": null, "raman_active": true, "kinetic_energy": "Rb 70%, O 25%"}, {"frequency_cm-1": 82, "symmetry": "Bg", "relative_intensity": null, "raman_active": true, "kinetic_energy": "Rb 63%, O 24%"}, {"frequency_cm-1": 85, "symmetry": "Au (∥ b)", "relative_intensity": 0, "raman_active": false, "kinetic_energy": "Rb 66%, O 22%"}, {"frequency_cm-1": 86, "symmetry": "Ag", "relative_intensity": null, "raman_active": true, "kinetic_energy": "Rb 38%, O 33%, Se 30%"}, {"frequency_cm-1": 87, "symmetry": "Bu (⊥ b)", "relative_intensity": 5, "raman_active": false, "kinetic_energy": "Rb 64%, Se 20%, O 16%"}, {"frequency_cm-1": 95, "symmetry": "Au (∥ b)", "relative_intensity": 4, "raman_active": false, "kinetic_energy": "Rb 72%, O 15%"}, {"frequency_cm-1": 99, "symmetry": "Bu (⊥ b)", "relative_intensity": 3, "raman_active": false, "kinetic_energy": "Rb 45%, O 33%, Se 22%"}, {"frequency_cm-1": 107, "symmetry": "Bg", "relative_intensity": null, "raman_active": true, "kinetic_energy": "O 56%, Rb 35%"}, {"frequency_cm-1": 112, "symmetry": "Bg", "relative_intensity": null, "raman_active": true, "kinetic_energy": "Rb 50%, O 33%, Se 16%"}, {"frequency_cm-1": 118, "symmetry": "Au (∥ b)", "relative_intensity": 4, "raman_active": false, "kinetic_energy": "O 47%, Rb 31%, Se 21%"}, {"frequency_cm-1": 122, "symmetry": "Bu (⊥ b)", "relative_intensity": 3, "raman_active": false, "kinetic_energy": "O 71%, Rb 19%"}, {"frequency_cm-1": 126, "symmetry": "Ag", "relative_intensity": null, "raman_active": true, "kinetic_energy": "Rb 47%, O 35%, Se 18%"}, {"frequency_cm-1": 132, "symmetry": "Bg", "relative_intensity": null, "raman_active": true, "kinetic_energy": "O 89%", "motion": "bends Se₂O₇ groups"}, {"frequency_cm-1": 139, "symmetry": "Bu (⊥ b)", "relative_intensity": 2, "raman_active": false, "kinetic_energy": "O 83%", "motion": "bends Se₂O₇ groups"}, {"frequency_cm-1": 146, "symmetry": "Ag", "relative_intensity": null, "raman_active": true, "kinetic_energy": "O 69%, Se 23%", "motion": "bends Se₂O₇ groups"}, {"frequency_cm-1": 153, "symmetry": "Au (∥ b)", "relative_intensity": 0, "raman_active": false, "kinetic_energy": "O 67%, Se 30%", "motion": "bends Se₂O₇ groups"}, {"frequency_cm-1": 216, "symmetry": "Ag", "relative_intensity": null, "raman_active": true, "kinetic_energy": "O 92%", "motion": "bends Se₂O₇ groups"}, {"frequency_cm-1": 217, "symmetry": "Au (∥ b)", "relative_intensity": 0, "raman_active": false, "kinetic_energy": "O 92%", "motion": "bends Se₂O₇ groups"}, {"frequency_cm-1": 224, "symmetry": "Bg", "relative_intensity": null, "raman_active": true, "kinetic_energy": "O 85%", "motion": "bends Se₂O₇ groups"}, {"frequency_cm-1": 226, "symmetry": "Ag", "relative_intensity": null, "raman_active": true, "kinetic_energy": "O 76%, Se 24%", "motion": "bends Se₂O₇ groups"}, {"frequency_cm-1": 231, "symmetry": "Bu (⊥ b)", "relative_intensity": 0, "raman_active": false, "kinetic_energy": "O 83%, Se 16%", "motion": "bends Se₂O₇ groups"}, {"frequency_cm-1": 234, "symmetry": "Au (∥ b)", "relative_intensity": 0, "raman_active": false, "kinetic_energy": "O 83%, Se 17%", "motion": "bends Se₂O₇ groups"}, {"frequency_cm-1": 318, "symmetry": "Bg", "relative_intensity": null, "raman_active": true, "kinetic_energy": "O 99%", "motion": "bends Se₂O₇ groups"}, {"frequency_cm-1": 327, "symmetry": "Bu (⊥ b)", "relative_intensity": 11, "raman_active": false, "kinetic_energy": "O 95%", "motion": "bends Se₂O₇ groups"}, {"frequency_cm-1": 335, "symmetry": "Bu (⊥ b)", "relative_intensity": 64, "raman_active": false, "kinetic_energy": "O 72%, Se 28%", "motion": "bends Se₂O₇ groups"}, {"frequency_cm-1": 353, "symmetry": "Ag", "relative_intensity": null, "raman_active": true, "kinetic_energy": "O 80%, Se 20%", "motion": "bends Se₂O₇ groups"}, {"frequency_cm-1": 362, "symmetry": "Au (∥ b)", "relative_intensity": 4, "raman_active": false, "kinetic_energy": "O 84%, Se 16%", "motion": "bends Se₂O₇ groups"}, {"frequency_cm-1": 364, "symmetry": "Bg", "relative_intensity": null, "raman_active": true, "kinetic_energy": "O 74%, Se 26%", "motion": "bends Se₂O₇ groups"}, {"frequency_cm-1": 369, "symmetry": "Bu (⊥ b)", "relative_intensity": 9, "raman_active": false, "kinetic_energy": "O 81%, Se 18%", "motion": "bends Se₂O₇ groups"}, {"frequency_cm-1": 373, "symmetry": "Ag", "relative_intensity": null, "raman_active": true, "kinetic_energy": "O 91%", "motion": "bends Se₂O₇ groups"}, {"frequency_cm-1": 375, "symmetry": "Au (∥ b)", "relative_intensity": 8, "raman_active": false, "kinetic_energy": "O 88%", "motion": "bends Se₂O₇ groups"}, {"frequency_cm-1": 375, "symmetry": "Bg", "relative_intensity": null, "raman_active": true, "kinetic_energy": "O 79%, Se 21%", "motion": "bends Se₂O₇ groups"}, {"frequency_cm-1": 387, "symmetry": "Bu (⊥ b)", "relative_intensity": 10, "raman_active": false, "kinetic_energy": "O 83%, Se 17%", "motion": "bends Se₂O₇ groups"}, {"frequency_cm-1": 396, "symmetry": "Bg", "relative_intensity": null, "raman_active": true, "kinetic_energy": "O 83%, Se 17%", "motion": "bends Se₂O₇ groups"}, {"frequency_cm-1": 409, "symmetry": "Au (∥ b)", "relative_intensity": 0, "raman_active": false, "kinetic_energy": "O 63%, Se 37%", "motion": "bends Se₂O₇ groups"}, {"frequency_cm-1": 418, "symmetry": "Ag", "relative_intensity": null, "raman_active": true, "kinetic_energy": "O 66%, Se 34%", "motion": "bends Se₂O₇ groups"}, {"frequency_cm-1": 539, "symmetry": "Au (∥ b)", "relative_intensity": 14, "raman_active": false, "kinetic_energy": "O 81%, Se 19%", "motion": "stretches Se–O symmetrically"}, {"frequency_cm-1": 544, "symmetry": "Ag", "relative_intensity": null, "raman_active": true, "kinetic_energy": "O 79%, Se 21%", "motion": "stretches Se–O symmetrically"}, {"frequency_cm-1": 610, "symmetry": "Bu (⊥ b)", "relative_intensity": 93, "raman_active": false, "kinetic_energy": "O 94%", "motion": "stretches Se–O antisymmetrically"}, {"frequency_cm-1": 613, "symmetry": "Bg", "relative_intensity": null, "raman_active": true, "kinetic_energy": "O 93%", "motion": "stretches Se–O antisymmetrically"}, {"frequency_cm-1": 879, "symmetry": "Bu (⊥ b)", "relative_intensity": 11, "raman_active": false, "kinetic_energy": "O 98%", "motion": "stretches Se–O symmetrically"}, {"frequency_cm-1": 880, "symmetry": "Bg", "relative_intensity": null, "raman_active": true, "kinetic_energy": "O 98%", "motion": "stretches Se–O symmetrically"}, {"frequency_cm-1": 898, "symmetry": "Au (∥ b)", "relative_intensity": 6, "raman_active": false, "kinetic_energy": "O 95%", "motion": "stretches Se–O symmetrically"}, {"frequency_cm-1": 900, "symmetry": "Ag", "relative_intensity": null, "raman_active": true, "kinetic_energy": "O 95%", "motion": "stretches Se–O symmetrically"}, {"frequency_cm-1": 927, "symmetry": "Ag", "relative_intensity": null, "raman_active": true, "kinetic_energy": "O 78%, Se 22%", "motion": "stretches Se–O antisymmetrically"}, {"frequency_cm-1": 931, "symmetry": "Bu (⊥ b)", "relative_intensity": 100, "raman_active": false, "kinetic_energy": "O 77%, Se 23%", "motion": "stretches Se–O antisymmetrically"}, {"frequency_cm-1": 934, "symmetry": "Au (∥ b)", "relative_intensity": 0, "raman_active": false, "kinetic_energy": "O 78%, Se 22%", "motion": "stretches Se–O antisymmetrically"}, {"frequency_cm-1": 939, "symmetry": "Bg", "relative_intensity": null, "raman_active": true, "kinetic_energy": "O 77%, Se 23%", "motion": "stretches Se–O antisymmetrically"}, {"frequency_cm-1": 953, "symmetry": "Ag", "relative_intensity": null, "raman_active": true, "kinetic_energy": "O 76%, Se 23%", "motion": "stretches Se–O antisymmetrically"}, {"frequency_cm-1": 954, "symmetry": "Au (∥ b)", "relative_intensity": 75, "raman_active": false, "kinetic_energy": "O 77%, Se 23%", "motion": "stretches Se–O antisymmetrically"}, {"frequency_cm-1": 955, "symmetry": "Bg", "relative_intensity": null, "raman_active": true, "kinetic_energy": "O 78%, Se 22%", "motion": "stretches Se–O antisymmetrically"}, {"frequency_cm-1": 958, "symmetry": "Bu (⊥ b)", "relative_intensity": 15, "raman_active": false, "kinetic_energy": "O 77%, Se 23%", "motion": "stretches Se–O antisymmetrically"}]}, "structure": {"cell": {"a": 13.161, "b": 7.807, "c": 7.807, "beta": 94.01}, "sites": [["Rb", "8f", 0.1453, 0.1457, 0.3601], ["Se", "8f", 0.1046, 0.3232, 0.8645], ["O", "4e", 0, 0.5656, 0.25], ["O", "8f", 0.0561, 0.2066, 0.0101], ["O", "8f", 0.1574, 0.2062, 0.7239], ["O", "8f", 0.1729, 0.4837, 0.9343]], "relaxed_in": "r²SCAN", "starting_structure": "a calculated one from the Materials Project"}, "ground_state": {"method": "r²SCAN", "program": "dft", "energy_above_hull_meV_per_atom": 0, "magnetic_order": "none"}, "notes_on_the_results": {"notes": ["The second strongest line, at 610 cm⁻¹, is 93% as strong as the strongest, so a small error could make them change places.", "The Born charges, as means over directions and each element's atoms, are 1.32 for Rb, 3.11 for Se and −1.26 for O. A line's dipole needn't follow from the mean Born charges, since their principal values run from −3.09 to −0.77 for O.", "The lowest vibration at Γ, at 20 cm⁻¹, is too near zero to tell whether the crystal would distort.", "The remaining notes are on the crystal's structure and ground state.", "Learned potentials relaxed some other structures of this formula and put them higher, and DFT didn't calculate them, so one may still be lower."]}, "run_times": {"this_property": ["r²SCAN DFPT Γ-point phonons, permittivity and Born charges with their ground state (22 atoms, 24 k-points, further k-points of its own for the field's response): 50 s on 16 vCPUs (AMD EPYC)."]}}